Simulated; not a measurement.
{"formula": "HgZn3S4", "space_group": "P-43m", "property": "Seebeck coefficient against doping and temperature", "of": {"carriers": "holes"}, "method": {"name": "Boltzmann equation at a constant relaxation time, on r²SCAN's bands with spin–orbit coupling", "program": "The DFT code and BoltzTraP2 26.3.1", "known_error": "In our only tests with gaps over 1 eV in r²SCAN, on three oxides and TiCoSb, whose gaps reach 2.2 eV, it fell short of all 14 measured coefficients, typically by a third."}, "notes": ["BoltzTraP2 interpolated the bands from 114 k-points that symmetry leaves distinct, and misses further points near the edges by about 2 meV.", "Each mass is that of one parabolic band with as many holes and the same conductivity or Seebeck coefficient.", "While one sign of carrier conducts, the coefficient depends on how the relaxation time changes with energy, and not on its length. The second set of values has scattering in proportion to the density of states, which in doped crystals missed measurements by more, nearly always falling short, and sometimes had the wrong sign.", "Doping only moves the Fermi level in the static crystal's bands, which is crude at 10²¹ per cm³. Phonon drag and polarons are left out, and whether the crystal can be so doped or so heated isn't calculated.", "The remaining notes are on the crystal's structure and ground state.", "The gap in r²SCAN is typically 20 to 30% too narrow, by our tests."], "caution": "Some of these results are doubtful; see the notes after them.", "values": {"net_doping_per_cm3": [1e+18, 1e+19, 1e+20, 1e+21], "seebeck_coefficient_microvolt_per_K": {"300 K": [609, 412, 225, 75], "600 K": [705, 507, 311, 132], "900 K": [757, 559, 361, 174]}, "seebeck_coefficient_with_scattering_by_density_of_states_microvolt_per_K": {"300 K": [535, 340, 167, 52], "600 K": [648, 450, 259, 97], "900 K": [703, 506, 310, 130]}, "conductivity_over_relaxation_time_1e18_per_ohm_m_s": {"300 K": [0.028, 0.28, 2.8, 30], "600 K": [0.029, 0.29, 2.9, 30], "900 K": [0.029, 0.29, 2.9, 29]}, "undoped_seebeck_coefficient_microvolt_per_K": {"900 K": -610}, "undoped_seebeck_coefficient_with_scattering_by_density_of_states_microvolt_per_K": {"900 K": -932}, "undoped_conductivity_over_relaxation_time_1e18_per_ohm_m_s": {"900 K": 0.00018}, "undoped_carriers_of_each_sign_per_cm3": {"900 K": 1000000000000000.0}, "fermi_level_below_the_valence_band_top_eV": {"300 K": [-0.11, -0.05, 0.02, 0.15], "600 K": [-0.28, -0.16, -0.04, 0.14], "900 K": [-0.48, -0.3, -0.11, 0.11]}, "conductivity_mass_in_electron_masses": {"300 K": [1.0, 1.0, 1.0, 0.93], "600 K": [0.97, 0.97, 0.97, 0.94], "900 K": [0.96, 0.96, 0.96, 0.96]}, "seebeck_mass_in_electron_masses": {"300 K": [2.4, 2.5, 2.6, 2.6], "600 K": [2.6, 2.6, 2.6, 2.6], "900 K": [2.6, 2.6, 2.6, 2.5]}, "highest_power_factor_over_relaxation_time_1e10_W_per_m_K2_s": {"300 K": 19, "600 K": 52, "900 K": 89}, "doping_at_that_power_factor_per_cm3": {"300 K": 4e+20, "600 K": 1e+21, "900 K": 1e+21}, "seebeck_coefficient_at_that_power_factor_microvolt_per_K": {"300 K": 123, "600 K": 135, "900 K": 174}, "gap_of_these_bands_eV": 1.72}, "structure": {"cell": {"a": 5.52}, "sites": [["Hg", "1a", 0, 0, 0], ["Zn", "3c", 0, 0.5, 0.5], ["S", "4e", 0.2644, 0.2644, 0.2644]], "relaxed_in": "r²SCAN", "starting_structure": "a calculated one from the Alexandria database"}, "ground_state": {"method": "r²SCAN", "program": "dft", "energy_above_hull_meV_per_atom": 25, "magnetic_order": "none"}, "notes_on_the_results": {"notes": ["The bands have a gap of 1.72 eV, against a gap of 1.73 eV without spin–orbit coupling.", "Within 0.3 eV of their top, the valence bands have maxima at Γ (one valley, shared by 2 bands) and at Γ (one valley, 0.05 eV lower).", "The undoped values hang on the gap, and the coefficient above all on the assumption that electrons and holes have the same relaxation time. At 900 K they hold only for a perfect crystal, since a real one's defects can outnumber so few carriers. At 900 K the coefficient can be tens of μV/K off, since the sums count no state over 18 kT from the Fermi level. At 300 and 600 K the gap is too wide for the sums to give them.", "The highest power factor is sought among the dopings of 10¹⁷ to 10²¹ per cm³ that give the coefficient the carriers' own sign, and leave the Fermi level within 0.5 eV of the gap. At 900 K it is still rising at one of those limits."]}, "run_times": {"this_property": ["r²SCAN+SOC single point with band energies, 2 runs (8 atoms, 54 k-points): 10 s (bands at 2 k-points) and 20 s (bands at 19 k-points) on 4 vCPUs (AMD EPYC).", "r²SCAN+SOC single point with band energies, 2 runs (8 atoms, 54 k-points): 13 s (bands at 59 k-points) and 13 s (bands at 62 k-points) on 16 vCPUs (AMD EPYC).", "BoltzTraP2, band interpolation and Boltzmann transport (8 atoms, 14 bands, 114 irreducible k-points): 10 s on 4 vCPUs (Intel Xeon).", "BoltzTraP2, band interpolation and search for valleys (8 atoms, 14 bands, 114 irreducible k-points): 8 s on 4 vCPUs (Intel Xeon).", "Together these used 10 vCPU-minutes."]}}